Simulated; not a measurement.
{"formula": "Cd2B2O5", "space_group": "P-1", "property": "refractive index and optical absorption", "method": {"name": "r²SCAN by independent particles, moved to HSE06's gap, without excitons, local fields, phonons or spin–orbit coupling", "program": "dft", "known_error": "In our tests on 54 crystals with direct gaps over 1.2 eV, it missed the refractive index measured below the gap by 3% on average, while Abbe numbers were about a quarter too high, and absorption near the edge was often only half the measured."}, "notes": ["The remaining notes are on the crystal's structure and ground state.", "The gap in r²SCAN is typically 20 to 30% too narrow, by our tests."], "values": {"refractive_index_at_long_wavelengths": 1.75, "electronic_permittivity": 3.07, "refractive_index_at_589_nm": 1.77, "refractive_index_at_589_nm_by_polarisation": {"at 33° from a": 1.72, "at 27° from b": 1.79, "at 26° from c": 1.81}, "birefringence_at_long_wavelengths": 0.08, "birefringence_at_589_nm": 0.085, "abbe_number": 51, "onset_of_direct_absorption_at_1_per_μm_eV": 4.99, "onset_above_band_gap_eV": 0.63, "onset_of_direct_absorption_at_10_per_μm_eV": 6.31, "direct_absorption_at_589_nm_per_μm": 0, "efficiency_of_an_ideal_solar_cell_0.5_μm_thick_by_direct_absorption_percent": 0.0}, "structure": {"cell": {"a": 3.45, "b": 6.372, "c": 9.965, "alpha": 105.72, "beta": 90.78, "gamma": 91.82}, "sites": [["Cd", "2i", 0.2257, 0.3473, 0.0924], ["Cd", "2i", 0.2495, 0.7764, 0.6255], ["B", "2i", 0.3227, 0.8745, 0.1813], ["B", "2i", 0.3284, 0.3274, 0.656], ["O", "2i", 0.2007, 0.0802, 0.1981], ["O", "2i", 0.2569, 0.2922, 0.5177], ["O", "2i", 0.2713, 0.705, 0.0645], ["O", "2i", 0.2737, 0.524, 0.7495], ["O", "2i", 0.4767, 0.1527, 0.6999]], "relaxed_in": "r²SCAN", "starting_structure": "a measured one from the Crystallography Open Database"}, "ground_state": {"method": "r²SCAN", "program": "dft", "energy_above_hull_meV_per_atom": 0, "magnetic_order": "none"}, "notes_on_the_results": {"notes": ["Every transition is moved up by 1.19 eV, which makes the least direct gap 4.38 eV, as in HSE06. That is also its band gap, to within 0.02 eV.", "The transition across r²SCAN's least direct gap, at Γ, is forbidden or nearly so: its Kane energy 2|p|²/m is under 0.01 eV. The first transition at that point whose mean Kane energy is 1 eV or more lies 1.04 eV higher.", "Direct absorption that is under 1 per μm, but can still matter in a thick piece, begins at the least direct gap of 4.38 eV.", "Some polarisation reaches 1 per μm at 4.71 eV, and at 5.74 eV all of them do, a spread of 1.02 eV. The first polarisation lies at 53° from c and the last at 25° from a, 77° apart.", "Up to 11 eV, the mean ε₂, smoothed, has a peak of 3.3 at 9.8 eV.", "The onsets share the error of HSE06's gap. In our tests on crystals other than halides to which it gave 4 to 6 eV, HSE06 missed 14 measured band gaps by 0.4 eV on average, nearly always too narrow, and 28 edges of absorption by as much, either way."]}, "run_times": {"this_property": ["HSE06 single point with band energies (18 atoms, 30 k-points, bands at 7 k-points): 22 s on 16 vCPUs (AMD EPYC).", "r²SCAN single point with independent-particle optics, 2 runs (18 atoms, 96 k-points): 12 s (1 k-point for the optics, 28 empty bands) and 2.4 min (49 empty bands) on 16 vCPUs (AMD EPYC).", "Together these used 48 vCPU-minutes."]}}